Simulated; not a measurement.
{"material": "amorphous SiO₂/largely crystalline HfO₂ with an oxide layer of 75% Nb and 25% Mo", "family": "dipole layers between amorphous silica and largely crystalline hafnia", "design": {"dopant": "Mo", "codopant": "Nb", "share": 75}, "added_cations_1e14_per_cm2": {"Mo": 1.81, "Nb": 5.44}, "method": "Learned potentials made this structure. NEP89 quenched the two films, and PET-MAD relaxed them, and then, with every mass set to 25 u, melted the middle of the stack at 5000 K, held it at 3200 K for 4.5 ps, cooled it to 1400 K in 9 ps and then to 100 K, and relaxed it. r²SCAN at 500 eV (PAW, Γ point, dipole correction) then relaxed it for up to 12 steps, towards 0.12 eV/Å. Atoms tagged 0 stayed where the potentials put them, and those tagged 2 moved as one body. The undoped stacks' and crystalline oxides' values were calculated beforehand in the DFT code, with the same PAW files. A threshold shift is the vacuum step of a blank, which is the same stack with a layer of HfO₂, less this stack's.", "check_against_measurements": "This method missed its check: for six elements, differences between mean shifts were 0.32 V off, where 0.25 was allowed and predicting no change gives 0.44. That supports a large change's direction, and not its size. The other quantities are unchecked. No measured shift was compared for Mo. No measured shift was compared for Nb.", "limits": "There is no silicon channel, gate metal or fixed charge, and the layer was put at the interface by hand. The potentials have no explicit long-range electrostatics. PET-MAD's energies favour large dipoles more than r²SCAN's do, so it probably exaggerates differences between layers. The slab's free faces can set its gap. The melt's height is fixed by an assumed volume for each oxide, which the added thickness mostly repeats.", "note": "This is one small glass. Its step scatters from glass to glass by 0.6 to 1.2 V, depending on the layer, so only the mean of many is a prediction. A state's shares are as the DFT code divides it among the atoms, and another division would give other shares.", "zero_of_the_shifts": "The blank only adds HfO₂ to HfO₂, which should shift nothing, yet its vacuum step lies 0.26 ± 0.05 V from that of the stack with no layer, for an unknown cause. So the zero of these shifts is unsure by about that much, and those from the blank were mostly more negative than the measured ones. This layer's mean shift is negative from the blank and positive from the stack with no layer, so the calculation doesn't show which way it moves a threshold.", "threshold_shift_of_all_cells_V": {"mean": -0.178, "standard_error": 0.065, "cells": 124, "mean_from_the_stack_with_no_layer": 0.084}, "r2SCAN": {"vacuum_step_hafnia_less_silica_eV": -0.876, "slab_gap_eV": 2.38, "highest_filled_state_shares": {"O": 0.95, "Si": 0.0, "Hf": 0.05, "Nb": 0.0, "Mo": 0.0}, "lowest_empty_state_shares": {"O": 0.37, "Si": 0.02, "Hf": 0.02, "Nb": 0.04, "Mo": 0.55}, "threshold_shift_V": -0.649, "largest_force_left_eV_per_angstrom": 0.097, "dopants": {"Mo": {"effective_coordination_number": 4.12, "oxygen_bond_angstrom": 1.799, "share_of_its_oxygens_on_Si": 0.44, "share_of_its_oxygens_on_Hf": 0.22}, "Nb": {"effective_coordination_number": 4.76, "oxygen_bond_angstrom": 1.923, "share_of_its_oxygens_on_Si": 0.2, "share_of_its_oxygens_on_Hf": 0.64}}, "Si_O_Si_bridges": 43, "oxygens_on_one_Si": 10, "O_O_bonds": 0}, "structure_from_the_learned_potentials": {"cell_angstrom": [10.5, 10.5, 30.0], "elements": "O Si Si O O O Si O O O O Si O Si Si O Si Si O O O Si Si O O O O O O O O O Si O O O Si Si O O O Si O O O O Si O Si O Si O O O O Si O O Si Si O O Si Si O O Si O Si O O O Hf O O Hf O O Hf O O O Hf Hf Hf O O Hf O O Hf O O Hf O O O Hf O O O O O O Hf Hf O O O O O O O O O O O Hf Hf O O O O O O Hf Hf O O Hf O O Hf Hf Hf O O O O Hf O Hf Hf Hf O O O Nb O Nb O O O O O Nb O O O O O Mo O Nb O O Nb Nb O O O Mo O", "tags": "11011110011110101111101110110111100101000000001100000110011111001001000012212211222112212211122211111112211121121222122111212212221122222111122111111111111111111111111111111", "positions_angstrom": [[1.513, 2.436, 9.521], [1.772, 7.998, 9.415], [0.545, 3.571, 8.845], [9.652, 8.862, 13.201], [0.081, 4.681, 10.01], [9.298, 0.947, 10.436], [2.764, 3.49, 12.973], [4.433, 6.752, 5.258], [5.133, 9.379, 5.754], [7.451, 9.668, 9.905], [4.856, 5.49, 9.484], [10.058, 6.165, 10.502], [5.234, 9.51, 11.385], [8.955, 9.348, 6.894], [2.726, 9.183, 14.625], [5.259, 4.156, 5.314], [8.785, 7.526, 12.831], [6.881, 9.433, 11.43], [4.326, 5.686, 16.292], [4.103, 2.026, 9.096], [8.071, 2.681, 11.978], [8.358, 6.497, 8.148], [3.588, 9.693, 11.514], [5.938, 1.795, 10.652], [3.105, 3.24, 11.409], [4.256, 7.725, 7.695], [8.719, 6.499, 9.681], [5.86, 3.945, 15.236], [6.817, 6.023, 8.072], [1.186, 3.4, 13.27], [9.566, 6.317, 12.039], [4.235, 2.46, 17.005], [5.68, 1.449, 9.018], [9.848, 2.943, 7.87], [9.446, 10.3, 8.108], [10.087, 1.31, 12.875], [4.066, 5.213, 5.692], [2.948, 2.082, 10.267], [5.896, 3.523, 7.724], [5.955, 1.586, 5.799], [10.474, 4.151, 5.581], [6.244, 3.152, 6.178], [1.408, 8.662, 7.931], [2.59, 8.597, 5.691], [10.284, 9.016, 5.969], [8.441, 7.936, 7.468], [6.701, 3.107, 11.253], [7.607, 0.113, 12.32], [6.064, 0.06, 6.412], [7.864, 3.404, 5.992], [1.165, 8.214, 6.398], [2.559, 4.74, 5.244], [1.379, 4.453, 7.747], [7.348, 1.485, 8.663], [3.083, 0.705, 11.141], [1.242, 4.994, 6.196], [0.971, 6.608, 6.227], [2.494, 6.562, 9.217], [8.77, 1.2, 11.948], [8.396, 0.355, 9.235], [3.205, 9.261, 13.044], [6.983, 4.106, 10.005], [9.262, 3.897, 6.656], [3.867, 6.323, 8.485], [2.768, 8.836, 10.383], [5.434, 0.229, 7.912], [4.122, 8.143, 6.097], [0.471, 7.492, 10.224], [6.134, 4.733, 8.785], [9.126, 5.378, 7.298], [7.634, 10.082, 6.255], [3.843, 5.244, 7.291], [7.283, 2.109, 19.216], [5.554, 7.641, 22.939], [5.552, 10.364, 22.746], [8.899, 10.265, 20.663], [9.053, 7.641, 22.938], [7.305, 5.155, 24.7], [3.917, 2.374, 19.2], [7.397, 1.046, 21.049], [9.056, 10.364, 22.746], [0.303, 2.714, 24.75], [9.053, 3.862, 24.327], [9.289, 5.266, 20.651], [4.187, 9.161, 17.526], [3.802, 5.155, 24.701], [9.051, 2.39, 22.938], [9.697, 5.055, 16.686], [3.802, 7.963, 24.753], [7.303, 2.713, 24.756], [7.206, 7.55, 19.495], [0.384, 6.534, 21.126], [0.901, 8.938, 19.832], [9.055, 9.111, 24.329], [0.304, 7.963, 24.752], [0.304, 10.406, 24.703], [8.339, 9.66, 15.633], [2.101, 0.044, 20.441], [3.608, 2.567, 14.008], [5.694, 8.835, 18.864], [7.281, 6.146, 21.055], [3.4, 4.981, 13.362], [0.282, 3.825, 20.799], [0.302, 5.156, 24.701], [2.054, 3.861, 24.327], [5.286, 5.046, 20.593], [10.303, 3.655, 18.028], [5.956, 1.359, 14.472], [7.303, 10.404, 24.703], [4.153, 3.508, 20.788], [1.104, 6.601, 18.608], [9.055, 5.115, 22.743], [3.79, 1.001, 21.072], [2.054, 10.364, 22.746], [5.554, 5.115, 22.744], [5.554, 2.39, 22.94], [7.127, 8.966, 20.966], [5.554, 3.862, 24.328], [7.303, 6.526, 23.227], [0.157, 9.28, 17.024], [3.447, 8.952, 20.773], [5.539, 1.046, 19.306], [2.054, 2.39, 22.938], [3.309, 7.467, 18.397], [3.804, 2.714, 24.753], [3.803, 1.275, 23.229], [5.286, 9.99, 20.612], [7.304, 7.963, 24.754], [2.052, 5.115, 22.744], [2.054, 9.111, 24.328], [8.757, 8.953, 19.067], [8.373, 3.599, 19.985], [0.302, 6.525, 23.226], [5.554, 9.112, 24.329], [0.302, 1.275, 23.228], [2.053, 7.642, 22.936], [3.803, 10.405, 24.704], [0.225, 0.858, 21.073], [9.161, 1.166, 19.151], [2.214, 7.303, 20.276], [5.826, 3.566, 18.94], [7.302, 1.276, 23.229], [3.803, 6.526, 23.226], [5.852, 4.707, 17.262], [7.733, 4.956, 16.941], [7.348, 1.786, 17.226], [8.727, 7.025, 14.391], [9.828, 8.525, 15.144], [1.844, 1.936, 19.35], [2.753, 5.804, 17.354], [9.776, 7.089, 16.593], [3.25, 4.451, 18.482], [3.842, 6.329, 21.046], [5.858, 6.359, 13.852], [1.191, 8.674, 14.71], [10.32, 8.046, 18.298], [1.328, 5.297, 16.329], [8.605, 1.772, 14.831], [5.389, 10.462, 16.416], [9.674, 4.12, 14.927], [5.842, 3.936, 12.373], [5.203, 4.827, 13.853], [0.734, 1.855, 15.528], [7.308, 0.774, 15.691], [7.43, 8.014, 12.035], [2.898, 0.221, 15.229], [4.308, 1.449, 15.459], [0.048, 2.577, 19.515], [5.871, 6.106, 18.816], [3.56, 8.354, 15.732], [3.205, 10.468, 18.607], [10.33, 2.551, 14.313], [8.95, 6.465, 19.008]]}, "structure_after_r2SCAN": {"cell_angstrom": [10.5, 10.5, 30.0], "elements": "O Si Si O O O Si O O O O Si O Si Si O Si Si O O O Si Si O O O O O O O O O Si O O O Si Si O O O Si O O O O Si O Si O Si O O O O Si O O Si Si O O Si Si O O Si O Si O O O Hf O O Hf O O Hf O O O Hf Hf Hf O O Hf O O Hf O O Hf O O O Hf O O O O O O Hf Hf O O O O O O O O O O O Hf Hf O O O O O O Hf Hf O O Hf O O Hf Hf Hf O O O O Hf O Hf Hf Hf O O O Nb O Nb O O O O O Nb O O O O O Mo O Nb O O Nb Nb O O O Mo O", "tags": "11011110011110101111101110110111100101000000001100000110011111001001000012212211222112212211122211111112211121121222122111212212221122222111122111111111111111111111111111111", "positions_angstrom": [[1.491, 2.395, 9.453], [1.764, 7.993, 9.4], [0.545, 3.571, 8.845], [9.559, 8.892, 12.928], [0.098, 4.662, 10.012], [9.244, 1.024, 10.366], [2.734, 3.61, 12.697], [4.433, 6.752, 5.258], [5.133, 9.379, 5.754], [7.432, 9.715, 9.804], [4.858, 5.497, 9.481], [10.074, 6.144, 10.479], [5.223, 9.531, 11.262], [8.955, 9.348, 6.894], [2.635, 9.252, 14.458], [5.259, 4.156, 5.314], [8.723, 7.514, 12.674], [6.859, 9.443, 11.31], [4.379, 5.885, 15.646], [4.098, 2.059, 8.955], [7.999, 2.692, 11.974], [8.358, 6.497, 8.148], [3.596, 9.751, 11.402], [5.906, 1.852, 10.578], [3.17, 3.332, 11.17], [4.256, 7.725, 7.695], [8.739, 6.493, 9.667], [6.021, 4.18, 14.96], [6.817, 6.023, 8.072], [1.129, 3.504, 12.844], [9.544, 6.273, 11.999], [4.149, 2.647, 16.625], [5.679, 1.504, 8.948], [9.848, 2.943, 7.87], [9.446, 10.3, 8.108], [10.074, 1.293, 12.755], [4.066, 5.213, 5.692], [2.963, 2.108, 10.124], [5.896, 3.523, 7.724], [5.955, 1.586, 5.799], [10.474, 4.151, 5.581], [6.244, 3.152, 6.178], [1.408, 8.662, 7.931], [2.59, 8.597, 5.691], [10.284, 9.016, 5.969], [8.441, 7.936, 7.468], [6.635, 3.161, 11.245], [7.56, 0.116, 12.235], [6.064, 0.06, 6.412], [7.864, 3.404, 5.992], [1.165, 8.214, 6.398], [2.559, 4.74, 5.244], [1.379, 4.453, 7.747], [7.342, 1.533, 8.575], [3.106, 0.757, 11.028], [1.242, 4.994, 6.196], [0.971, 6.608, 6.227], [2.492, 6.56, 9.211], [8.714, 1.223, 11.878], [8.37, 0.41, 9.166], [3.249, 9.371, 12.949], [7.009, 4.121, 9.985], [9.262, 3.897, 6.656], [3.867, 6.323, 8.485], [2.753, 8.864, 10.333], [5.434, 0.229, 7.912], [4.122, 8.143, 6.097], [0.478, 7.475, 10.222], [6.134, 4.733, 8.785], [9.126, 5.378, 7.298], [7.634, 10.082, 6.255], [3.843, 5.244, 7.291], [7.262, 2.516, 18.825], [5.525, 8.054, 22.526], [5.524, 10.777, 22.332], [8.888, 10.705, 20.256], [9.024, 8.053, 22.524], [7.276, 5.567, 24.287], [3.897, 2.752, 18.795], [7.408, 1.497, 20.648], [9.027, 10.777, 22.333], [0.274, 3.127, 24.337], [9.025, 4.274, 23.914], [9.256, 5.676, 20.251], [4.099, 9.497, 17.191], [3.774, 5.568, 24.287], [9.023, 2.803, 22.524], [9.683, 5.394, 16.133], [3.774, 8.376, 24.339], [7.274, 3.126, 24.342], [7.181, 8.006, 19.132], [0.359, 6.944, 20.707], [0.865, 9.347, 19.474], [9.026, 9.524, 23.916], [0.275, 8.376, 24.338], [0.276, 10.818, 24.289], [8.206, 9.832, 15.312], [2.052, 0.455, 20.079], [3.422, 2.584, 13.749], [5.623, 9.235, 18.51], [7.241, 6.571, 20.654], [3.334, 5.072, 13.134], [0.268, 4.262, 20.314], [0.274, 5.568, 24.287], [2.025, 4.274, 23.914], [5.264, 5.472, 20.162], [10.292, 4.048, 17.522], [5.904, 1.624, 14.174], [7.274, 10.816, 24.289], [4.099, 3.957, 20.328], [1.136, 7.036, 18.182], [9.026, 5.527, 22.33], [3.741, 1.429, 20.669], [2.026, 10.776, 22.332], [5.525, 5.528, 22.331], [5.525, 2.803, 22.526], [7.094, 9.41, 20.589], [5.525, 4.274, 23.914], [7.274, 6.939, 22.813], [0.086, 9.635, 16.646], [3.403, 9.354, 20.428], [5.515, 1.459, 18.957], [2.025, 2.802, 22.524], [3.343, 7.812, 18.089], [3.775, 3.127, 24.34], [3.774, 1.687, 22.815], [5.22, 10.39, 20.226], [7.275, 8.375, 24.341], [2.024, 5.527, 22.331], [2.025, 9.523, 23.915], [8.709, 9.406, 18.678], [8.344, 4.041, 19.532], [0.274, 6.938, 22.813], [5.526, 9.524, 23.916], [0.273, 1.688, 22.814], [2.024, 8.054, 22.522], [3.775, 10.818, 24.29], [0.198, 1.307, 20.665], [9.153, 1.593, 18.728], [2.2, 7.688, 19.898], [5.792, 3.943, 18.487], [7.274, 1.688, 22.815], [3.774, 6.939, 22.813], [5.881, 5.124, 16.874], [7.781, 5.308, 16.62], [7.252, 2.03, 16.881], [8.674, 7.11, 14.257], [9.729, 8.762, 14.873], [1.817, 2.329, 18.903], [2.801, 6.328, 16.782], [9.739, 7.424, 16.331], [3.35, 4.957, 17.88], [3.84, 6.738, 20.639], [5.836, 6.595, 13.473], [1.09, 8.861, 14.393], [10.292, 8.423, 17.976], [1.326, 5.767, 15.877], [8.643, 1.964, 14.616], [5.4, 10.617, 16.046], [9.655, 4.318, 14.468], [5.745, 4.038, 12.284], [5.138, 5.098, 13.72], [0.825, 2.177, 15.256], [7.263, 1.011, 15.365], [7.389, 7.996, 11.847], [2.908, 0.2, 15.214], [4.249, 1.585, 15.16], [0.035, 3.006, 19.037], [5.888, 6.53, 18.387], [3.334, 8.282, 15.57], [3.206, 10.826, 18.287], [10.352, 2.714, 14.009], [8.936, 6.948, 18.688]]}, "run_times": ["melt and quench of 2 cells with the learned potential PET-MAD, 64 runs (173 atoms): 2,499 to 8,274 s each on 4 vCPUs (AMD EPYC, Intel Xeon).", "r²SCAN relaxation, 127 runs (173 atoms): 129 to 1,338 s each on 16 vCPUs (AMD EPYC, Intel Xeon).", "HSE06 single point, 4 runs (173 atoms): 445 to 1,099 s each on 16 vCPUs (AMD EPYC, Intel Xeon)."]}